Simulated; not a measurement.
{"step": "CH3CH(CH3)CH3* → CH3CH(CH2)CH3* + H*", "abbreviations": {"CH3CH(CH2)CH3": "isobutyl, C4H9"}, "face": "Al₃Sc(111)", "about": "Part of a network of reactions for the thermal atomic layer deposition of Al3Sc on itself. The slab was cut from the crystal at rev-vdW-DF2's lattice (a = 4.094 Å), and is 7.3 Å thick, with its lowest 50% of atoms held and Al and Sc outermost. In rev-vdW-DF2 it had the lowest surface energy of 9 endings of 5 low-index faces that aren't polar, each in its smallest cell, at chemical potentials midway between those of the film's equilibria with its two neighbouring solids. In rev-vdW-DF2's tests of this slab with Cl, CO and an adatom, a finer k-mesh than the energies' moved an energy of adsorption by up to 0.03 eV (2.3%), a wider cell (where the site was the same) by 0.04 eV (2.8%), and more held layers by 0.11 eV (7.6%), where the percentages are of those energies' mean size.", "method": "Plane-wave PAW DFT in our DFT code. rev-vdW-DF2 made the structures and vibrations, from starts that learned potentials proposed, and r²SCAN+rVV10, optB88-vdW and RPBE are single points on those structures. optB88-vdW is close kin to rev-vdW-DF2, so their agreement shows little, and RPBE has no dispersion, so it binds large fragments too weakly. A star marks what is adsorbed. Each fragment is alone in its cell on a clean face, where a film that grows is crowded and rough. Energies are electronic, with no zero-point energy unless they say so. The slab is Al48Sc16, with its lowest 32 atoms held, in a cell of 1.16 nm² by 25 Å, with a dipole correction. Its k-mesh is 2×2 shifted for structures and 3×3 shifted for energies, which are extrapolated from a Gaussian smearing of 0.2 eV. Each energy had a search for lower electronic states. rev-vdW-DF2's also tested for a magnet, and the other methods have spin only where it found one. Wavenumbers are with the slab held still, so by the reduced mass the stretch of a bond to one of its atoms is too low, by up to about half where that atom is much the lighter. Reactants and products are each at their lowest found, and apart, from runs that aren't among those timed here. Free molecules and solids were relaxed in rev-vdW-DF2 too, in cells and meshes of their own, and each method has one cutoff for them and the slab. Atoms count as bonded within 1.22 times the sum of their covalent radii plus 0.1 Å, and hollows of different stacking aren't told apart.", "search": "The learned potential PET-MAD began 18 scans and 40 guesses with the bonds half made, and refined the lowest, which it also tried at 24 other places. Another learned potential climbed from 32 copies of the lowest tops. DFT tried 4 of the lowest paths, and a lower one may exist. Moves between sites and conformers are taken to be faster than the step. One calculator jumped between all these structures, which is the likely cause of any warning on its trajectory's energy.", "known_errors": ["Against 15 barriers of small molecules on Ru, Rh, Ir and NiAl, derived from measurements (three are those of functionals that match molecular beams, one of them RPBE), the mean absolute error was 0.41 eV (46% of the mean size) in rev-vdW-DF2, 0.50 (55%) in r²SCAN+rVV10, 0.35 (39%) in optB88-vdW and 0.16 (18%) in RPBE. On average rev-vdW-DF2 put the 7 from the gas 0.56 eV (77%) too low, the 5 splittings on the surface 0.29 eV (31%) too low and the 3 recombinations 0.28 eV (22%) too high. In rev-vdW-DF2, 29 differences between them of over 0.2 eV (0.87 on average) were 58% off, and 86% had the right sign. So rev-vdW-DF2 missed our pass mark (0.2 eV and 25%, with differences under 50% off and 85% right in sign). RPBE met it. Trends between faces are barely tested. No measured case had a halogen, a precursor or a large ligand, or was on Mo or a silicide.", "A random 162 steps were searched again on PET-MAD alone, about three times as hard and from another seed. In rev-vdW-DF2 its top was over 0.1 eV lower (about 14% of a typical barrier) in 24, and that much higher in 11. Only 10 of the lower ones were converged saddles that lead to the products, and those were at most 0.5 eV lower.", "As a test of the program alone, VASP made r²SCAN+rVV10 single points on the same structures for 1099 steps of smaller fragments without spin. Its barriers differed from our DFT code's by a mean 0.004 eV (0.6% of their mean size), and by at most 0.03."], "outcome": "The top is a saddle that was converged on DFT's forces, with a negative curvature along its mode. DFT relaxations from its two sides gave the structures before and after it. Those could stop at 0.05 eV/Å, so either may be a shelf and no true minimum.", "top_above_the_reactants_eV": {"rev-vdW-DF2": 1.3, "r²SCAN+rVV10": 1.36, "optB88-vdW": 1.37, "RPBE": 1.65, "range": "0.35 eV, 25% of their mean size (0.07 eV without RPBE)"}, "top_above_the_free_molecule_eV": {"rev-vdW-DF2": 0.86, "r²SCAN+rVV10": 0.93, "optB88-vdW": 0.85, "RPBE": 1.81, "range": "0.96 eV, 86% of their mean size (0.08 eV without RPBE)", "signs": "agree"}, "reaction_energy_eV": {"rev-vdW-DF2": 0.15, "r²SCAN+rVV10": 0.09, "optB88-vdW": 0.2, "RPBE": 0.56, "range": "0.47 eV, 188% of their mean size (0.11 eV without RPBE)", "signs": "agree"}, "rates": {"about": "By transition-state theory, at kT/h over the highest in free energy of the top and the two sides, with no tunnelling, diffusion or count of equivalent paths. Where two fragments meet, a constant is per site, and is to be multiplied by both coverages. The adsorbate's atoms vibrate harmonically on a rigid slab, with imaginary modes and those under 50 cm⁻¹ raised to that, which understates the entropy of what is loosely bound.", "°C": [200, 300, 400], "forward": {"rev-vdW-DF2_zero_point_change_to_the_top_eV": -0.19, "rev-vdW-DF2_prefactor_over_the_top_at_300_°C_per_s": "6.7e+11", "log10_rate_constant_per_s": {"rev-vdW-DF2": [0.0, 2.1, 3.6], "r²SCAN+rVV10": [-0.7, 1.5, 3.1], "optB88-vdW": [-0.8, 1.4, 3.0], "RPBE": [-3.8, -1.0, 0.9], "range": [3.8, 3.1, 2.7], "range_without_RPBE": [0.8, 0.7, 0.6]}}, "backward": {"rev-vdW-DF2_zero_point_change_to_the_top_eV": -0.05, "rev-vdW-DF2_prefactor_over_the_top_at_300_°C_per_s": "1.9e+13", "log10_rate_constant_per_s": {"rev-vdW-DF2": [1.5, 3.6, 5.1], "r²SCAN+rVV10": [0.2, 2.5, 4.2], "optB88-vdW": [1.2, 3.4, 4.9], "RPBE": [2.1, 4.1, 5.5], "range": [1.9, 1.6, 1.3], "range_without_RPBE": [1.3, 1.1, 0.9]}}, "from_the_gas": {"about": "Of an ideal gas that is trapped at every collision, and then either leaves or takes this step, on 15 sites a nm².", "collisions_per_site_and_s_at_10_Pa": [11000.0, 9600.0, 8900.0], "log10_chance_per_collision": {"rev-vdW-DF2": [-11.0, -9.6, -8.5], "r²SCAN+rVV10": [-11.8, -10.2, -9.0], "optB88-vdW": [-10.9, -9.5, -8.4], "RPBE": [-21.1, -17.9, -15.6], "range": [10.2, 8.4, 7.2], "range_without_RPBE": [0.9, 0.7, 0.6]}}}, "in_rev-vdW-DF2": {"apart": {"CH3CH(CH3)CH3*": "no bond to the slab", "CH3CH(CH2)CH3*": "C to 1 Al and 1 Sc; C to 1 Sc; H to 1 Sc", "H*": "H to 2 Al and 1 Sc"}, "along_the_path": {"before": {"eV_against_the_top_on_the_structures_mesh": -1.29, "parting_C11–H12_Å": 1.11, "bonded": "no bond to the slab"}, "top": {"eV_against_the_top_on_the_structures_mesh": 0.0, "parting_C11–H12_Å": 1.66, "bonded": "C to 1 Sc (×2); H to 1 Sc; H to 1 Al and 1 Sc"}, "after": {"eV_against_the_top_on_the_structures_mesh": -1.11, "parting_C11–H12_Å": 2.89, "bonded": "C to 1 Sc; H to 1 Sc; C to 1 Al and 1 Sc; H to 2 Al and 1 Sc"}}, "at_the_top": {"bonds_to_the_slab_Å": {"C5–Sc(s)": [2.75], "H6–Sc(s)": [2.14], "C11–Sc(s)": [2.53], "H12–Al(s)": [1.86], "H12–Sc(s)": [1.96]}, "own_bonds_Å": {"C1–C5": 1.53, "C5–H6": 1.15, "C5–C7": 1.53, "C5–C11": 1.5}, "bader_charge_e": -0.84, "bader_charges_e": {"C1": 0.02, "C5": 0.03, "C7": 0.03, "C11": -0.26}, "work_function_eV": {"clean": 4.43, "with_it": 4.0}, "d_band_centre_of_the_bonded_atoms_when_clean_eV": 1.95, "largest_move_of_a_slab_atom_Å": 0.22, "wavenumbers_cm-1": "1005i 34 36 86 125 134 224 230 289 360 378 444 528 788 812 875 941 943 964 989 1097 1128 1183 1211 1330 1344 1365 1410 1425 1427 1433 1444 1456 2335 2926 2930 2974 2995 2997 3001 3005 3029", "structure_Å": "C1 0.00 0.00 3.49; H2 -0.61 -0.90 3.67; H3 0.25 0.44 4.47; H4 -0.61 0.72 2.93; C5 1.29 -0.34 2.74; H6 0.91 -0.96 1.84; C7 2.16 -1.34 3.51; H8 2.45 -0.91 4.48; H9 3.08 -1.59 2.95; H10 1.61 -2.28 3.70; C11 2.05 0.89 2.32; H12 1.09 1.54 1.12; H13 3.14 0.78 2.37; H14 1.74 1.80 2.84; Sc(s) 1.52 -0.02 0.02; Al(s) 0.00 2.46 -0.07"}}, "notes": ["In RPBE the reactant lies above the free molecule at this structure, so that method's rates here mean little.", "No barrier was sought between the gas and its adsorbed state."], "run_times": ["a search for a fragment's poses with the learned potential PET-MAD (78 atoms): 212 s on 16 vCPUs (AMD EPYC).", "a search for a step's saddles with the learned potential PET-MAD (78 atoms): 1,666 s on 16 vCPUs (AMD EPYC).", "rev-vdW-DF2 search for a saddle and its ends in our DFT code, with the learned potential PET-MAD choosing the steps, 2 runs (78 atoms): 490 to 791 s each on 16 vCPUs (AMD EPYC, Intel Xeon).", "rev-vdW-DF2 relaxation of a slab in our DFT code (64 atoms): 17 s on 16 vCPUs (AMD EPYC).", "rev-vdW-DF2 single point on a slab in our DFT code, with a search for lower electronic states, 3 runs (64 to 78 atoms): 14 to 155 s each on 16 vCPUs (AMD EPYC, Intel Xeon).", "r²SCAN+rVV10 single point on a slab in our DFT code, with a search for lower electronic states, 2 runs (64 to 78 atoms): 59 to 74 s each on 16 vCPUs (AMD EPYC).", "optB88-vdW single point on a slab in our DFT code, with a search for lower electronic states, 2 runs (64 to 78 atoms): 23 to 36 s each on 16 vCPUs (AMD EPYC).", "RPBE single point on a slab in our DFT code, with a search for lower electronic states, 2 runs (64 to 78 atoms): 12 to 22 s each on 16 vCPUs (AMD EPYC).", "searches for saddles and their ends with a learned potential, and not DFT (78 atoms): 52 s on one shared H100.", "rev-vdW-DF2 force constants of an adsorbate by finite differences in our DFT code, 3 runs (78 atoms): 254 to 360 s each on 16 vCPUs (AMD EPYC, Intel Xeon)."]}